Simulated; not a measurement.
{"formula": "Ca9Ga10Nb2Si6O42", "space_group": "P1", "property": "effective masses", "method": {"name": "r²SCAN without spin–orbit coupling or phonons, as the bare bands' conductivity masses, averaged over each edge's carriers at 300 K", "program": "The DFT code and BoltzTraP2 26.3.1"}, "notes": ["A carrier's mass is the harmonic mean over directions.", "The distance to the next band is the least at one k-point, among the states within 0.1 eV of the edge.", "A density-of-states mass is that of one band with both spins which would hold as many carriers.", "The moments are held in their order, which a real crystal may have lost at 300 K. Another order, even of nearly the same energy, can halve or double a heavy mass.", "Values are capped at 50 mₑ. A heavier mass is only rough, and the interpolation's noise can make it far too light.", "The calculated cell is nearly 3 copies of a smaller one. That folds the bands, so the next band can be the same one, brought from another wavevector.", "The remaining notes are on the crystal's structure and ground state.", "Where the moments lie on non-metals, the gap in r²SCAN can be far narrower than a hybrid functional's.", "r²SCAN can choose the wrong magnetic order, or give one to a crystal that really has none."], "caution": "Some of these results are doubtful; see the notes after them.", "values": {"electron_mass_mₑ": "over 50", "electron_masses_by_direction_mₑ": {"at 9° from [1−10]": "over 50", "at 8° from [11−1]": "over 50", "at 13° from [111]": "over 50"}, "electron_density_of_states_mass_mₑ": 12, "effective_density_of_conduction_states_at_300_K_per_cm3": 1e+21, "distance_to_the_next_conduction_band_of_its_spin_eV": 0.29, "distance_to_the_conduction_bottom_of_the_other_spin_eV": 3.34, "hole_mass_mₑ": "over 50", "hole_masses_by_direction_mₑ": {"at 10° from [111]": 41, "at 10° from [1−1−1]": "over 50", "at 7° from [01−1]": "over 50"}, "hole_density_of_states_mass_mₑ": 15, "effective_density_of_valence_states_at_300_K_per_cm3": 1.5e+21, "distance_to_the_next_valence_band_of_its_spin_eV": 0.01, "distance_to_the_valence_top_of_the_other_spin_eV": 0.01}, "structure": {"cell": {"a": 9.464, "b": 9.49, "c": 9.509, "alpha": 94.72, "beta": 94.4, "gamma": 94.84}, "sites": [["Ca", "1a", 0, 0, 0], ["Ca", "1a", 0.0021, 0.4243, 0.5751], ["Ca", "1a", 0.2456, 0.0888, 0.6752], ["Ca", "1a", 0.3199, 0.768, 0.9031], ["Ca", "1a", 0.3378, 0.3413, 0.3252], ["Ca", "1a", 0.5711, 0.4226, 0.0058], ["Ca", "1a", 0.6581, 0.1021, 0.2461], ["Ca", "1a", 0.6821, 0.6664, 0.6537], ["Ca", "1a", 0.9142, 0.747, 0.3391], ["Ga", "1a", 0.1821, 0.6058, 0.172], ["Ga", "1a", 0.1938, 0.371, 0.9404], ["Ga", "1a", 0.274, 0.7068, 0.5257], ["Ga", "1a", 0.284, 0.9559, 0.2718], ["Ga", "1a", 0.5208, 0.6963, 0.2829], ["Ga", "1a", 0.6074, 0.0319, 0.8651], ["Ga", "1a", 0.6095, 0.2871, 0.6055], ["Ga", "1a", 0.8642, 0.0314, 0.6088], ["Ga", "1a", 0.9408, 0.6175, 0.9459], ["Ga", "1a", 0.947, 0.3679, 0.1923], ["Nb", "1a", 0.5297, 0.9507, 0.5309], ["Nb", "1a", 0.8568, 0.2832, 0.8584], ["Si", "1a", 0.0087, 0.7636, 0.6735], ["Si", "1a", 0.0498, 0.1269, 0.3731], ["Si", "1a", 0.3382, 0.1011, 0.0068], ["Si", "1a", 0.3751, 0.4713, 0.6982], ["Si", "1a", 0.6755, 0.4308, 0.3401], ["Si", "1a", 0.6987, 0.7985, 0.055], ["O", "1a", 0.0237, 0.2935, 0.3531], ["O", "1a", 0.0285, 0.1125, 0.5421], ["O", "1a", 0.0399, 0.3727, 0.8101], ["O", "1a", 0.0823, 0.6693, 0.5494], ["O", "1a", 0.1164, 0.8723, 0.7758], ["O", "1a", 0.133, 0.6359, 0.9812], ["O", "1a", 0.166, 0.7914, 0.2832], ["O", "1a", 0.2126, 0.4125, 0.1311], ["O", "1a", 0.2182, 0.176, 0.913], ["O", "1a", 0.2213, 0.1172, 0.3602], ["O", "1a", 0.243, 0.979, 0.0818], ["O", "1a", 0.2687, 0.3756, 0.5817], ["O", "1a", 0.3015, 0.6106, 0.3554], ["O", "1a", 0.324, 0.8979, 0.5476], ["O", "1a", 0.3567, 0.4417, 0.8635], ["O", "1a", 0.3581, 0.6413, 0.6874], ["O", "1a", 0.3902, 0.7152, 0.1316], ["O", "1a", 0.4129, 0.0064, 0.8854], ["O", "1a", 0.4456, 0.2041, 0.1157], ["O", "1a", 0.473, 0.9654, 0.3239], ["O", "1a", 0.4832, 0.1337, 0.6226], ["O", "1a", 0.5451, 0.4542, 0.6813], ["O", "1a", 0.5507, 0.5048, 0.2499], ["O", "1a", 0.5515, 0.7488, 0.4736], ["O", "1a", 0.5783, 0.6886, 0.9634], ["O", "1a", 0.5804, 0.3071, 0.4127], ["O", "1a", 0.6195, 0.9023, 0.7126], ["O", "1a", 0.6527, 0.224, 0.8806], ["O", "1a", 0.6813, 0.9664, 0.0322], ["O", "1a", 0.693, 0.7803, 0.2236], ["O", "1a", 0.7104, 0.0454, 0.4821], ["O", "1a", 0.7516, 0.3386, 0.2189], ["O", "1a", 0.7807, 0.5372, 0.4477], ["O", "1a", 0.8012, 0.3014, 0.6535], ["O", "1a", 0.8068, 0.4648, 0.9453], ["O", "1a", 0.8623, 0.7791, 0.0164], ["O", "1a", 0.8757, 0.0768, 0.8004], ["O", "1a", 0.8869, 0.8379, 0.579], ["O", "1a", 0.9156, 0.6434, 0.7502], ["O", "1a", 0.9479, 0.236, 0.0389], ["O", "1a", 0.9562, 0.0095, 0.2657], ["O", "1a", 0.9861, 0.5588, 0.2031]], "relaxed_in": "r²SCAN", "starting_structure": "a calculated one from the Materials Project"}, "ground_state": {"method": "r²SCAN", "program": "dft", "energy_above_hull_meV_per_atom": 47, "magnetic_order": "ferromagnetic", "kind_of_order_is_decided_in_this_method": false}, "notes_on_the_results": {"notes": ["Electrons: 1000 mₑ at 9° from [1−10], 3800 at 8° from [11−1] and 7600 at 13° from [111], with a harmonic mean of 2200. Their density-of-states mass, that of one band with both spins which would hold as many carriers as all their valleys do, is 12.0 mₑ. At the edge's own wavevector, the next band of its spin lies 0.29 eV higher. Among the states within 0.1 eV of the edge, that vertical distance is no smaller. The other spin's edge lies about 3.34 eV higher.", "Holes: 41.3 mₑ at 10° from [111], 76 at 10° from [1−1−1] and 130 at 7° from [01−1], with a harmonic mean of 67. Their density-of-states mass, that of one band with both spins which would hold as many carriers as all their valleys do, is 15.0 mₑ. At the edge's own wavevector, the next band of its spin lies 0.04 eV lower. Among the states within 0.1 eV of the edge, that vertical distance falls to about 0.01 eV. The other spin's edge lies about 0.01 eV lower.", "The gap of these bands, 0.95 eV, is well under HSE06's, 2.19, so their edges may be other states than the real ones, or have other shapes.", "The remaining notes are on the crystal's structure and ground state.", "The crystal's relaxation began in space group R3 with 69 atoms in the primitive cell, and didn't keep that symmetry.", "The magnetic order is undecided, since an order that lay near or below parallel spins in rougher runs has no final run on this structure."], "on_the_method": {"known_error": "We have no test on magnets or on bands as narrow as its electrons' and holes', whose masses depend strongly on the functional, and whose real carriers often hop as small polarons."}}, "run_times": {"this_property": ["r²SCAN single point with band energies, 7 runs (69 atoms, 4×4×4 k-mesh, spin-polarised): from 1.9 min (bands at 2 k-points) to 25 min (bands at 160 k-points) on 16 vCPUs, summing to 81 min.", "BoltzTraP2, band interpolation and Boltzmann transport (69 atoms, 31 bands, 155 irreducible k-points): 4 s on 4 vCPUs (AMD EPYC).", "Together these used 22 vCPU-hours."]}}